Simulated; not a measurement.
{"material": "amorphous SiO₂/largely crystalline HfO₂ with an oxide layer of Tl", "family": "dipole layers between amorphous silica and largely crystalline hafnia", "design": {"dopant": "Tl", "codopant": null, "share": 50}, "added_cations_1e14_per_cm2": {"Tl": 7.26}, "method": "Learned potentials made this structure. NEP89 quenched the two films, and PET-MAD relaxed them, and then, with every mass set to 25 u, melted the middle of the stack at 5000 K, held it at 3200 K for 4.5 ps, cooled it to 1400 K in 9 ps and then to 100 K, and relaxed it. r²SCAN at 500 eV (PAW, Γ point, dipole correction) then relaxed it for up to 12 steps, towards 0.12 eV/Å. Atoms tagged 0 stayed where the potentials put them, and those tagged 2 moved as one body. The undoped stacks' and crystalline oxides' values were calculated beforehand in the DFT code, with the same PAW files. A threshold shift is the vacuum step of a blank, which is the same stack with a layer of HfO₂, less this stack's.", "check_against_measurements": "This method missed its check: for six elements, differences between mean shifts were 0.32 V off, where 0.25 was allowed and predicting no change gives 0.44. That supports a large change's direction, and not its size. The other quantities are unchecked. No measured shift was compared for Tl.", "limits": "There is no silicon channel, gate metal or fixed charge, and the layer was put at the interface by hand. The potentials have no explicit long-range electrostatics. PET-MAD's energies favour large dipoles more than r²SCAN's do, so it probably exaggerates differences between layers. The slab's free faces can set its gap. The melt's height is fixed by an assumed volume for each oxide, which the added thickness mostly repeats.", "note": "This is one small glass. Its step scatters from glass to glass by 0.6 to 1.2 V, depending on the layer, so only the mean of many is a prediction. A state's shares are as the DFT code divides it among the atoms, and another division would give other shares.", "zero_of_the_shifts": "The blank only adds HfO₂ to HfO₂, which should shift nothing, yet its vacuum step lies 0.26 ± 0.05 V from that of the stack with no layer, for an unknown cause. So the zero of these shifts is unsure by about that much, and those from the blank were mostly more negative than the measured ones.", "threshold_shift_of_all_cells_V": {"mean": -1.111, "standard_error": 0.082, "cells": 122, "mean_from_the_stack_with_no_layer": -0.859}, "r2SCAN": {"vacuum_step_hafnia_less_silica_eV": 0.371, "slab_gap_eV": 2.731, "highest_filled_state_shares": {"O": 0.61, "Si": 0.0, "Hf": 0.04, "Tl": 0.35}, "lowest_empty_state_shares": {"O": 0.28, "Si": 0.01, "Hf": 0.03, "Tl": 0.69}, "threshold_shift_V": -1.959, "largest_force_left_eV_per_angstrom": 0.728, "dopants": {"Tl": {"effective_coordination_number": 2.43, "oxygen_bond_angstrom": 2.5, "share_of_its_oxygens_on_Si": 0.19, "share_of_its_oxygens_on_Hf": 0.81}}, "Si_O_Si_bridges": 47, "oxygens_on_one_Si": 2, "O_O_bonds": 0}, "structure_from_the_learned_potentials": {"cell_angstrom": [10.5, 10.5, 29.0], "elements": "O Si O O Si O O O O O O O Si Si O O Si Si O O Si O O O O O O Si Si O Si Si O Si Si Si O Si O O O Si Si O O O O O Si Si O O Si Si O O O O O O Si O O O O Si O O O O Si O O O O Hf O O Hf O O O O O O O Hf O O O O O O Hf O O O O Hf O O O Hf Hf O O Hf Hf O O O O O O O O Hf O Hf O Hf Hf O Hf O Hf O Hf O Hf Hf O Hf O O Hf O Hf Hf O O Hf O Hf Tl Tl O O Tl O O Tl Tl Tl Tl Tl", "tags": "111010100010011100000100100111111011000101011111000100100001010010110010122222112211112221212122112212111122211111121222122221212111212122211211111111111111", "positions_angstrom": [[2.13, 5.485, 9.864], [1.912, 8.136, 11.885], [9.986, 1.846, 11.349], [10.174, 3.996, 5.137], [5.814, 1.716, 11.635], [6.128, 1.006, 5.615], [5.567, 1.645, 10.033], [4.032, 7.667, 8.238], [0.287, 7.834, 7.453], [8.171, 8.088, 7.802], [3.191, 9.019, 12.465], [9.475, 1.37, 5.528], [5.433, 10.312, 6.509], [3.286, 4.407, 9.411], [9.81, 8.476, 9.786], [8.656, 10.046, 11.521], [9.619, 8.668, 8.202], [2.504, 10.096, 6.771], [2.319, 4.42, 5.515], [2.261, 8.677, 5.968], [0.765, 8.012, 5.908], [6.844, 7.042, 9.847], [1.303, 0.606, 6.398], [10.314, 9.224, 5.298], [8.384, 7.493, 11.877], [5.412, 8.695, 6.192], [7.575, 3.194, 5.439], [2.141, 5.221, 13.065], [4.634, 9.407, 11.755], [4.667, 4.648, 10.2], [6.821, 7.139, 11.459], [8.61, 1.121, 11.07], [10.249, 4.197, 9.74], [4.936, 7.294, 6.934], [5.011, 4.656, 11.802], [1.176, 4.279, 10.453], [6.409, 2.52, 7.741], [6.594, 1.3, 8.802], [6.242, 6.45, 7.381], [2.322, 3.147, 9.983], [8.523, 5.543, 8.361], [9.428, 8.664, 11.351], [10.264, 0.127, 6.182], [8.045, 1.152, 9.509], [1.124, 4.36, 12.055], [1.837, 6.784, 12.73], [6.258, 5.699, 12.029], [5.795, 8.29, 12.022], [9.132, 2.937, 5.845], [0.816, 5.0, 5.769], [6.099, 10.469, 7.992], [2.22, 8.064, 10.286], [6.217, 2.586, 6.116], [9.75, 4.507, 8.234], [1.759, 4.727, 14.51], [9.269, 3.171, 7.449], [0.504, 5.069, 7.367], [4.152, 6.164, 6.058], [0.719, 6.55, 5.205], [4.404, 9.44, 10.157], [3.755, 4.588, 6.288], [3.714, 5.088, 12.643], [2.544, 9.824, 8.363], [3.454, 4.271, 7.852], [0.392, 8.732, 12.097], [7.463, 6.754, 8.374], [5.284, 3.118, 12.242], [7.386, 1.706, 11.988], [3.888, 0.28, 6.368], [4.923, 3.544, 5.79], [3.297, 8.69, 9.246], [9.679, 10.195, 7.645], [9.134, 2.626, 18.195], [2.789, 2.458, 21.843], [0.064, 2.449, 22.038], [4.194, 7.699, 22.333], [2.822, 0.701, 23.794], [8.073, 0.701, 23.794], [0.006, 4.24, 18.659], [9.188, 9.442, 18.468], [0.057, 5.946, 22.042], [8.067, 4.2, 23.809], [9.221, 0.839, 20.15], [6.638, 0.67, 19.997], [3.935, 9.761, 18.08], [1.167, 5.916, 18.067], [9.44, 4.196, 22.333], [2.817, 4.198, 23.804], [0.383, 0.694, 23.853], [6.584, 5.459, 17.954], [2.781, 5.944, 21.846], [3.96, 2.415, 18.226], [8.031, 5.944, 21.848], [7.727, 5.939, 19.643], [8.04, 2.46, 21.848], [0.064, 9.444, 22.034], [6.645, 4.159, 20.099], [3.874, 7.69, 20.178], [1.531, 2.449, 23.426], [8.07, 7.697, 23.799], [3.837, 5.592, 18.08], [5.629, 7.704, 23.863], [5.204, 0.752, 18.539], [10.484, 0.792, 18.499], [1.48, 0.693, 19.913], [9.197, 4.182, 20.217], [4.193, 4.2, 22.333], [6.782, 2.452, 23.43], [5.31, 9.448, 22.041], [6.444, 2.47, 18.097], [1.425, 7.708, 19.832], [9.208, 5.887, 18.261], [9.165, 7.638, 20.195], [1.458, 4.242, 20.022], [7.567, 8.842, 14.944], [0.379, 7.697, 23.858], [5.215, 4.137, 18.618], [5.633, 0.7, 23.856], [9.445, 7.695, 22.33], [5.626, 4.2, 23.862], [7.701, 9.415, 19.786], [4.199, 0.702, 22.329], [2.818, 7.697, 23.801], [6.777, 5.949, 23.433], [5.314, 2.453, 22.04], [7.803, 2.464, 19.752], [5.307, 5.952, 22.047], [2.664, 9.417, 19.64], [2.788, 9.447, 21.845], [2.659, 6.014, 19.695], [10.406, 7.648, 18.491], [9.804, 0.592, 16.417], [1.53, 9.444, 23.425], [9.865, 8.018, 16.457], [8.04, 9.447, 21.846], [2.555, 2.444, 19.717], [0.376, 4.196, 23.859], [9.45, 0.696, 22.328], [6.78, 9.449, 23.427], [3.981, 0.717, 20.214], [1.163, 9.504, 18.076], [1.526, 5.944, 23.43], [6.71, 7.742, 19.487], [8.545, 9.569, 16.487], [8.54, 6.569, 15.017], [5.395, 9.644, 15.19], [1.123, 2.516, 18.163], [5.06, 0.396, 12.27], [1.625, 9.834, 15.771], [3.958, 4.187, 20.23], [6.824, 10.104, 17.587], [0.083, 2.69, 14.005], [1.526, 0.812, 10.697], [7.857, 2.751, 16.154], [2.454, 6.507, 16.075], [5.371, 7.472, 17.45]]}, "structure_after_r2SCAN": {"cell_angstrom": [10.5, 10.5, 29.0], "elements": "O Si O O Si O O O O O O O Si Si O O Si Si O O Si O O O O O O Si Si O Si Si O Si Si Si O Si O O O Si Si O O O O O Si Si O O Si Si O O O O O O Si O O O O Si O O O O Si O O O O Hf O O Hf O O O O O O O Hf O O O O O O Hf O O O O Hf O O O Hf Hf O O Hf Hf O O O O O O O O Hf O Hf O Hf Hf O Hf O Hf O Hf O Hf Hf O Hf O O Hf O Hf Hf O O Hf O Hf Tl Tl O O Tl O O Tl Tl Tl Tl Tl", "tags": "111010100010011100000100100111111011000101011111000100100001010010110010122222112211112221212122112212111122211111121222122221212111212122211211111111111111", "positions_angstrom": [[2.185, 5.483, 9.891], [1.969, 8.136, 11.89], [10.09, 1.801, 11.04], [10.174, 3.996, 5.137], [5.901, 1.702, 11.625], [6.128, 1.006, 5.615], [5.59, 1.647, 10.036], [4.032, 7.667, 8.238], [0.287, 7.834, 7.453], [8.171, 8.088, 7.802], [3.261, 8.999, 12.469], [9.475, 1.37, 5.528], [5.433, 10.312, 6.509], [3.301, 4.374, 9.424], [9.819, 8.458, 9.779], [8.701, 10.066, 11.501], [9.619, 8.668, 8.202], [2.504, 10.096, 6.771], [2.319, 4.42, 5.515], [2.261, 8.677, 5.968], [0.765, 8.012, 5.908], [6.859, 7.054, 9.842], [1.303, 0.606, 6.398], [10.314, 9.224, 5.298], [8.435, 7.506, 11.871], [5.412, 8.695, 6.192], [7.575, 3.194, 5.439], [2.264, 5.265, 13.105], [4.7, 9.39, 11.76], [4.723, 4.578, 10.161], [6.886, 7.122, 11.454], [8.694, 1.113, 10.969], [10.283, 4.279, 9.754], [4.936, 7.294, 6.934], [5.092, 4.628, 11.756], [1.201, 4.3, 10.508], [6.409, 2.52, 7.741], [6.594, 1.3, 8.802], [6.242, 6.45, 7.381], [2.318, 3.14, 10.015], [8.523, 5.543, 8.361], [9.476, 8.685, 11.347], [10.264, 0.127, 6.182], [8.047, 1.112, 9.447], [1.231, 4.395, 12.12], [1.88, 6.815, 12.786], [6.349, 5.66, 11.982], [5.854, 8.263, 12.025], [9.132, 2.937, 5.845], [0.816, 5.0, 5.769], [6.099, 10.469, 7.992], [2.265, 8.058, 10.297], [6.217, 2.586, 6.116], [9.75, 4.507, 8.234], [2.187, 4.885, 14.656], [9.269, 3.171, 7.449], [0.504, 5.069, 7.367], [4.152, 6.164, 6.058], [0.719, 6.55, 5.205], [4.436, 9.436, 10.164], [3.755, 4.588, 6.288], [3.808, 5.132, 12.568], [2.544, 9.824, 8.363], [3.454, 4.271, 7.852], [0.453, 8.75, 12.072], [7.463, 6.754, 8.374], [5.343, 3.095, 12.248], [7.487, 1.736, 11.903], [3.888, 0.28, 6.368], [4.923, 3.544, 5.79], [3.313, 8.711, 9.25], [9.679, 10.195, 7.645], [10.716, 3.357, 18.324], [4.381, 3.216, 21.959], [1.655, 3.208, 22.154], [5.785, 8.457, 22.449], [4.413, 1.459, 23.91], [9.665, 1.46, 23.91], [1.574, 4.99, 18.76], [10.604, 10.236, 18.467], [1.649, 6.704, 22.158], [9.659, 4.959, 23.925], [10.813, 1.56, 20.284], [8.255, 1.315, 19.881], [5.496, 10.48, 18.162], [2.743, 6.687, 18.136], [11.032, 4.955, 22.45], [4.409, 4.956, 23.92], [1.974, 1.453, 23.969], [8.169, 6.206, 18.065], [4.372, 6.702, 21.962], [5.526, 3.178, 18.271], [9.622, 6.702, 21.964], [9.292, 6.684, 19.746], [9.632, 3.218, 21.964], [1.656, 10.203, 22.15], [8.225, 4.929, 20.24], [5.45, 8.444, 20.275], [3.123, 3.207, 23.542], [9.662, 8.455, 23.915], [5.402, 6.331, 18.162], [7.22, 8.462, 23.979], [6.779, 1.51, 18.492], [12.056, 1.532, 18.63], [3.062, 1.476, 20.016], [10.769, 4.939, 20.315], [5.785, 4.959, 22.449], [8.374, 3.21, 23.546], [6.902, 10.207, 22.157], [8.021, 3.288, 18.25], [2.995, 8.446, 19.934], [10.782, 6.657, 18.386], [10.749, 8.445, 20.307], [3.027, 4.983, 20.093], [9.418, 9.64, 14.815], [1.97, 8.456, 23.974], [6.807, 4.898, 18.749], [7.225, 1.459, 23.972], [11.037, 8.453, 22.446], [7.218, 4.959, 23.978], [9.325, 10.094, 19.986], [5.791, 1.46, 22.445], [4.41, 8.455, 23.917], [8.369, 6.708, 23.549], [6.906, 3.211, 22.156], [9.383, 3.212, 19.858], [6.898, 6.71, 22.163], [4.262, 10.17, 19.767], [4.379, 10.206, 21.961], [4.236, 6.778, 19.794], [11.966, 8.417, 18.589], [11.464, 1.394, 16.472], [3.122, 10.203, 23.542], [11.519, 8.832, 16.552], [9.631, 10.206, 21.962], [4.16, 3.198, 19.812], [1.968, 4.954, 23.976], [11.042, 1.455, 22.444], [8.372, 10.207, 23.544], [5.595, 1.487, 20.279], [2.68, 10.246, 18.257], [3.118, 6.703, 23.546], [8.284, 8.514, 19.528], [10.113, 10.434, 16.454], [10.246, 7.332, 15.058], [7.15, 10.346, 14.924], [2.716, 3.258, 18.199], [5.176, 0.368, 12.262], [3.368, 9.803, 16.008], [5.528, 4.936, 20.336], [8.25, 11.187, 17.06], [2.93, 2.62, 15.372], [1.669, 1.163, 11.719], [9.364, 3.598, 16.249], [3.965, 6.56, 16.009], [6.913, 8.234, 17.429]]}, "run_times": ["melt and quench of 2 cells with the learned potential PET-MAD, 64 runs (156 atoms): 1,839 to 5,260 s each on 4 vCPUs (AMD EPYC, Intel Xeon).", "r²SCAN relaxation, 122 runs (156 atoms): 89 to 1,435 s each on 16 vCPUs (AMD EPYC, Intel Xeon).", "HSE06 single point, 4 runs (156 atoms): 441 to 870 s each on 16 vCPUs (AMD EPYC, Intel Xeon)."]}